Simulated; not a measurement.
{"formula": "LaMg4Ni2", "space_group": "Cmmm", "property": "optical response and colour of a metal", "method": {"name": "r²SCAN", "program": "dft", "known_error": "In our tests on 21 metals, its reflectance near 633 nm missed the measured one by 4 percentage points in the median, but by 19 to 28 in copper, TiN and AuAl₂, and in an earlier test by 38 in VN."}, "notes": ["The spectrum is that of independent particles, without local fields or spin–orbit coupling. The free electrons' damping isn't calculated, but taken as 0.1 eV. The transitions between bands are smeared by 0.1 eV, and their lifetimes, which would smooth peaks and dips, are left out.", "A reflectance is a flat surface's at normal incidence, and the colour is that of its mirror reflection in daylight. They and ε are means over polarisations. The film is free-standing and has that mean ε, and the sunlight is AM1.5G. The sphere is far smaller than the wavelength, and a value for a range is a mean over photon energy.", "r²SCAN misplaces the f levels of La, so the transitions from or to them are unreliable.", "The lowest plasmon is taken as the first energy at which ε₁ rises through zero with an ε₂ under 2, or under 5 if that zero is sharp. The strongest peak of energy loss can lie far higher. Over 8 eV ε₁ often grazes zero, so the plasmon can be many eV wide, and another zero could have counted. Its energy hasn't been tested against measurement."], "structure": {"cell": {"a": 4.211, "b": 16.214, "c": 4.187}, "sites": [["La", "2a", 0, 0, 0], ["Mg", "4i", 0, 0.3255, 0], ["Mg", "4j", 0, 0.1746, 0.5], ["Ni", "4j", 0, 0.4283, 0.5]], "relaxed_in": "r²SCAN", "starting_structure": "a calculated one from the Alexandria database"}, "values": {"unscreened_plasma_energy_of_free_electrons_eV": 4.68, "least_unscreened_plasma_energy_over_polarisations_eV": 4.27, "polarisation_of_plasmon_and_onset": "along a", "lowest_plasmon_eV": 11.61, "interband_onset_eV": null, "reflectance_percent": {"450 nm": 67, "550 nm": 66, "633 nm": 67, "650 nm": 67}, "permittivity_at_633_nm": {"ε1": -12, "ε2": 19}, "interband_ε2": {"0.5 eV": 116, "0.75 eV": 56, "1 eV": 29, "1.25 eV": 25, "1.5 eV": 27, "2 eV": 18, "3 eV": 8.6, "5 eV": 3.3}, "plasmonic_quality_−ε1/ε2_at_633_nm": 0.64, "colour_CIELAB": {"L*": 85, "a*": 0, "b*": 0, "C*": 0}, "sunlight_absorbed_by_an_opaque_piece_percent": 29, "daylight_through_a_10_nm_film_percent": 24, "width_of_hyperbolic_range_eV": 0.0, "absorption_of_a_small_sphere_in_water_um2_per_um3": {"400 to 700 nm": 17, "700 to 1350 nm": 4.4}, "mean_interband_ε2_from_800_to_2500_nm": 44}, "ground_state": {"method": "r²SCAN", "program": "dft", "energy_above_hull_meV_per_atom": 61, "magnetic_order": "none"}, "notes_on_the_results": {"notes": ["The free electrons' plasma energy is 4.68 eV (5.0 along a, 4.3 along b and 4.7 along c). The plasmon is given for light polarised along a, where the crystal conducts best. With the transitions between bands, the lowest plasmon lies at 11.61 eV, where that polarisation's ε₁ rises through zero and ε₂, with the free electrons' part, is 0.46.", "For light polarised along a, the ε₂ of the transitions between bands is already over 1 at 0.3 eV, the lowest energy that is looked at, so no onset is given. A clear window, in which it stays under 1 just above the plasmon, is looked for only where the plasmon lies under 5 eV.", "At 633 nm, depending on the polarisation, it reflects 67% along a, 71% along b and 64% along c, a contrast of 7 points.", "The absorption of a small sphere of it in water has no strong, clear peak between 0.5 and 5 eV, but rises to 156 μm² per μm³ by 5 eV. The sphere's plasmon needs ε₁ near −3.5 and a small ε₂.", "The remaining notes are on the crystal's structure and ground state.", "Another structure of this formula, one from Alexandria in space group P4_2/mnm, lies 13 meV per atom below the crystal."]}, "run_times": {"this_property": ["r²SCAN single point with independent-particle optics (7 atoms, 448 k-points, 224-point k-mesh for the optics, 111 bands, k·p interpolation between the k-points): 1.9 min on 4 vCPUs (Intel Xeon)."]}}